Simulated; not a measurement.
{"film": "amorphous HfSiO₄", "guest": "La", "charge": "+3", "method": "Plane-wave PAW DFT in our DFT code, at Γ, in fixed periodic cells with one added atom of the guest. Many starts were proposed by a learned potential, and r²SCAN found every structure here, with a cutoff of 330 eV, coarse grids and a held total spin. Energies are single points at those structures, with a free spin and the program's search for lower electronic states, in r²SCAN, r²SCAN+rVV10 and PBEsol at 570 eV, and in HSE06 and DD-PBE0 at 510 eV. (The cutoffs are smooth, and the program's warnings quote their upper ends, 10% higher.) Another method may prefer another site, spin or path than r²SCAN's. DD-PBE0 is PBE0 with 1/ε∞ of exact exchange, here 0.33. A full shell with a wide gap was tested for a magnetic state only in r²SCAN. There is no spin–orbit coupling, and no thermal or zero-point term. A cell's highest filled and lowest empty Kohn–Sham levels are given where they lie at the guest, shifted for its images, which can put them outside the gap.", "cells": "The film is modelled by 6 periodic cells, with no surface, which were chosen from 8 for a low energy, a wide gap and few dangling bonds. First the learned potential PET-MAD-S 1.6 quenched them from the melt at a median rate of about 70 K/ps, with springs to keep hot anions from pairing. r²SCAN, in an earlier build of our DFT code, then aged each by keeping whichever of over 100 local disturbances lowered it, and r²SCAN+rVV10 relaxed it to zero stress. This record uses 3 of them.", "check_against_measurements": "This film and charge haven't been checked. In the method's main check, which it missed, singly charged ions' barriers in SiO₂ and As₂Se₃ were about a quarter too low. Six looser comparisons were from 56% too low to 31% too high, and four disputed or doubtful measurements were missed by factors of 2 to 9.", "known_errors": "Cells' barriers scatter by a median 21% of their mean. A missed chain leaves a barrier too high, and a missed site too low. Searched twice as hard from another seed, 11 barriers under 2.8 eV moved by a mean of 7% (37% at worst). Higher ones are usually too high: 11 moved by a mean of 12% (39% at worst), mostly downwards. The RPA, at r²SCAN's structures, differed from 113 full shells' barriers by a mean of 4%, and VASP's r²SCAN from 14 barriers by 1%. In cells four times as large, 9 barriers at charge +1 moved by a mean of 1.4%, and 3 other saddles weren't found again. Real films have rarer and deeper traps, and other defects, than a few small cells do.", "film_alone": {"atoms_in_a_cell": {"Hf": 18, "O": 72, "Si": 18}, "density_g_per_cm3": 5.52, "r²SCAN_permittivity_at_Γ_as_a_median_of_three_cells": {"static": 8.7, "optical": 3.03}, "gap_at_Γ_eV": {"r²SCAN": 4.81, "r²SCAN+rVV10": 4.77, "PBEsol": 4.25, "HSE06": 5.96, "DD-PBE0": 7.52}}, "definitions": "A cell's barrier is the highest top on the lowest chain of hops found that takes the guest from its lowest site to a site at least 10 Å away, and counts from the lowest site. The search, in r²SCAN, pulled the guest from the low sites in many directions, ran elastic bands between some of them, converged the saddles that mattered, and relaxed to both sides of each. The other methods were run only at the first site and r²SCAN's one or two highest tops, so they can miss their own highest. It's that atom's own barrier, with no field and no other defect. The charge is the whole cell's, and the barrier has no correction for its images. The film's strain energy is that of its atoms as they stand, with the guest taken away, over the untouched film. Its lasting change compares the last site with the first, each emptied and relaxed. Two of the film's atoms count as bonded up to 0.33 Å over their covalent radii's sum, unless both are Si, Ge, B or P and they share two or more N, O or C neighbours. A bond is listed as broken or made only if their distance also changes by over 0.5 Å, and a metal's contacts with metals, Si or Ge aren't listed.", "this_charge's_mean_energy_over_the_stablest_at_mid-gap_eV": {"r²SCAN": 0.0, "HSE06": 0.0}, "methods_spread_percent_of_r²SCAN's": 11, "methods_agree_on_the_cells'_order": true, "by_cell": {"cell 1": {"search": "22 paths that a learned potential proposed, 311 pulls (3 of them drawing together atoms of the film that had lost a bond) and 3 bands met 92 sites and 46 converged saddles, in 12,499 force calls, of which the last 7,142 gained little or nothing.", "r²SCAN": {"lowest_site": {"film's_bonds_changed": {"broken": {"Hf–O": 2}, "made": {"Hf–O": 3}}, "neighbours_Å": "O 2.35, O 2.41, O 2.54, O 2.56, O 2.57, O 2.59, O 2.67, O 3.10", "guest's_Bader_charge_e": 2.3, "cell's_moment_μB": 0, "lowest_empty_level": {"over_the_film's_valence_edge_eV": 3.53, "share_on_the_guest": 0.68}, "film's_strain_energy_eV": 3.09, "atoms_within_3.6_Å_of_the_guest_xyz": "O 2.09 -0.97 -0.47; O 0.69 1.00 2.08; O 0.40 -2.18 1.25; O 0.19 -0.11 -2.55; O -2.38 -0.93 0.25; O 0.99 2.24 -0.85; O -1.99 0.69 -1.64; O -1.83 1.84 1.70; Si -1.09 0.86 -2.99; Si -0.41 2.29 2.34; Si -3.20 -0.17 -0.98; Si 1.93 0.37 2.99; Si 3.38 -0.22 -1.21"}, "highest_top": {"distance_from_the_lowest_site_Å": 5.5, "film's_bonds_changed_since_then": {"broken": {"Hf–O": 2}, "made": {"Hf–O": 1}}, "neighbours_Å": "O 2.28, O 2.30, O 2.35, O 2.37, O 2.60, O 2.68", "guest's_Bader_charge_e": 2.19, "cell's_moment_μB": 0, "lowest_empty_level": {"over_the_film's_valence_edge_eV": 3.47, "share_on_the_guest": 0.59}, "film's_strain_energy_eV": 4.33, "atoms_within_3.6_Å_of_the_guest_xyz": "O -1.03 1.71 -1.10; O 0.11 0.05 2.30; O 1.50 -0.28 -1.79; O -0.10 -2.14 -1.03; O 0.06 2.31 1.19; O -0.43 -2.20 1.48; Si 0.58 -1.52 -2.41; Si -1.02 -1.15 2.62; Si 0.70 1.58 2.51; Si -0.54 3.03 -0.20; O -0.72 -0.71 -3.00; Si -0.77 -3.10 0.14; O -2.45 -0.68 2.05; O 2.74 1.97 -0.34; O -3.22 0.02 -1.31; Hf -2.11 0.81 -2.67; O 2.29 1.45 2.23"}, "hops": [{"top_eV": 2.0, "neighbours_at_the_top_Å": "O 2.30, O 2.33, O 2.36, O 2.44, O 2.69, O 2.79, O 3.06, O 3.23, O 3.26", "next_site_eV": 0.86, "neighbours_there_Å": "O 2.35, O 2.39, O 2.46, O 2.50, O 2.55, O 2.68, O 2.76, O 2.88", "guest_moves_Å": 5.3, "film's_largest_move_Å": 0.9, "lesser_sites_passed": 3}, {"top_eV": 3.92, "neighbours_at_the_top_Å": "O 2.28, O 2.30, O 2.35, O 2.37, O 2.60, O 2.68", "next_site_eV": 0.92, "neighbours_there_Å": "O 2.43, O 2.43, O 2.44, O 2.50, O 2.56, O 2.58, O 2.67, O 2.68, O 3.17", "guest_moves_Å": 5.2, "film's_largest_move_Å": 1.1, "lesser_sites_passed": 1}, {"top_eV": 2.65, "neighbours_at_the_top_Å": "O 2.32, O 2.48, O 2.49, O 2.54, O 2.61, O 3.03, O 3.10", "next_site_eV": 0.68, "neighbours_there_Å": "O 2.45, O 2.47, O 2.58, O 2.67, O 2.67, O 2.81, O 2.88, O 2.97", "guest_moves_Å": 3.9, "film's_largest_move_Å": 1.0, "lesser_sites_passed": 1}], "film's_bonds_changed_at_the_end": {"broken": {"Hf–O": 3}, "made": {"Hf–O": 2}}, "lasting_change_in_the_film_eV": 0.0}}, "cell 2": {"search": "10 paths that a learned potential proposed, 608 pulls and 16 bands met 140 sites and 56 converged saddles, in 19,638 force calls, of which the last 4,743 gained little or nothing. It had gone on from a lower site that was found after it first ended.", "r²SCAN": {"lowest_site": {"film's_bonds_changed": {"broken": {"Hf–O": 6}, "made": {"Hf–O": 3}}, "neighbours_Å": "O 2.34, O 2.43, O 2.47, O 2.48, O 2.65, O 2.67, O 2.78, O 2.81", "guest's_Bader_charge_e": 2.27, "cell's_moment_μB": 0, "film's_strain_energy_eV": 3.61, "atoms_within_3.6_Å_of_the_guest_xyz": "O -1.56 -1.48 -0.93; O 1.07 -1.95 -0.98; O -1.88 1.18 -1.08; O -0.37 -2.03 1.39; O -1.58 1.08 1.83; O 2.22 1.33 0.67; O 1.42 -0.33 2.37; O 0.96 2.37 -1.16; Si 1.99 1.13 2.28; Hf -0.50 -3.23 -0.19; Si 2.51 2.31 -0.62; Hf -3.09 -0.47 -1.59"}, "highest_top": {"distance_from_the_lowest_site_Å": 9.6, "film's_bonds_changed_since_then": {"broken": {"Hf–O": 4, "Si–O": 1}, "made": {"Hf–O": 8, "Si–O": 1}}, "guest's_Bader_charge_e": 2.21, "cell's_moment_μB": 0, "lowest_empty_level": {"over_the_film's_valence_edge_eV": 3.4, "share_on_the_guest": 0.44}, "film's_strain_energy_eV": 5.04, "atoms_within_3.6_Å_of_the_guest_xyz": "O 0.88 0.96 1.90; O -0.57 2.24 -0.21; O -0.53 -2.21 -0.83; O 2.11 -1.33 0.29; O -2.55 -0.63 -0.65; O 0.29 -1.86 2.04; O -1.70 0.71 2.13; O -0.58 1.09 -2.61; Si -2.01 -1.91 -1.47; Hf 0.81 -3.03 0.42; Hf -0.51 2.42 1.99; Si -1.06 2.41 -1.78; O 1.98 2.18 -1.38; Hf 1.85 -0.59 2.95"}, "hops": [{"top_eV": 2.49, "neighbours_at_the_top_Å": "O 2.35, O 2.40, O 2.46, O 2.54, O 2.60, O 2.69, O 2.88", "next_site_eV": 1.43, "neighbours_there_Å": "O 2.24, O 2.37, O 2.44, O 2.50, O 2.63, O 2.73, O 3.17", "guest_moves_Å": 5.5, "film's_largest_move_Å": 1.7, "lesser_sites_passed": 2}, {"top_eV": 2.36, "neighbours_at_the_top_Å": "O 2.13, O 2.35, O 2.47, O 2.79, O 2.83, O 2.91, O 3.04", "next_site_eV": 1.41, "neighbours_there_Å": "O 2.27, O 2.46, O 2.53, O 2.55, O 2.59, O 2.62, O 2.62, O 2.73", "guest_moves_Å": 2.4, "film's_largest_move_Å": 0.4}, {"top_eV": 2.43, "neighbours_at_the_top_Å": "O 2.28, O 2.43, O 2.52, O 2.59, O 2.59, O 2.64, O 2.66, O 2.72", "next_site_eV": 1.19, "neighbours_there_Å": "O 2.27, O 2.39, O 2.45, O 2.50, O 2.58, O 2.72, O 3.15", "guest_moves_Å": 2.5, "film's_largest_move_Å": 1.2, "lesser_sites_passed": 1}, {"top_eV": 2.36, "neighbours_at_the_top_Å": "O 2.44, O 2.45, O 2.49, O 2.49, O 2.63, O 2.64, O 2.73, O 3.13", "next_site_eV": 0.56, "neighbours_there_Å": "O 2.35, O 2.41, O 2.42, O 2.46, O 2.66, O 2.67, O 2.98, O 3.07", "guest_moves_Å": 5.4, "film's_largest_move_Å": 0.8, "lesser_sites_passed": 2}, {"top_eV": 1.83, "neighbours_at_the_top_Å": "O 2.22, O 2.32, O 2.48, O 2.49, O 3.08, O 3.22, O 3.26", "next_site_eV": 0.66, "neighbours_there_Å": "O 2.33, O 2.39, O 2.41, O 2.48, O 2.50, O 2.51", "guest_moves_Å": 4.9, "film's_largest_move_Å": 0.6, "lesser_sites_passed": 2}, {"top_eV": 3.57, "next_site_eV": 2.69, "neighbours_there_Å": "O 2.40, O 2.43, O 2.44, O 2.51, O 2.51, O 2.56, O 2.61, O 3.01", "guest_moves_Å": 8.2, "film's_largest_move_Å": 1.1, "lesser_sites_passed": 2}], "film's_bonds_changed_at_the_end": {"broken": {"Hf–O": 4, "Si–O": 1}, "made": {"Hf–O": 6, "Si–O": 1}}, "lasting_change_in_the_film_eV": 0.11}}, "cell 3": {"search": "294 pulls and 9 bands met 48 sites and 16 converged saddles, in 8,141 force calls, of which the last 3,698 gained little or nothing.", "r²SCAN": {"lowest_site": {"film's_bonds_changed": {"broken": {"Hf–O": 1, "Si–O": 1}, "made": {"Si–O": 1}}, "neighbours_Å": "O 2.37, O 2.39, O 2.47, O 2.54, O 2.60, O 2.84, O 2.88, O 3.06, O 3.25", "guest's_Bader_charge_e": 2.28, "cell's_moment_μB": 0, "lowest_empty_level": {"over_the_film's_valence_edge_eV": 3.63, "share_on_the_guest": 0.62}, "film's_strain_energy_eV": 3.33, "atoms_within_3.6_Å_of_the_guest_xyz": "O -1.81 -1.24 -0.92; O 1.16 2.09 0.04; O 0.63 -1.11 -2.11; O 0.08 -1.97 1.60; O -0.45 1.47 -2.09; O 2.17 -1.83 0.22; O -2.75 0.82 0.26; O -1.08 0.43 2.83; O 3.14 0.42 0.74; Si -3.23 -0.55 -0.49; Si 2.76 1.98 0.39; Si 1.48 -2.78 1.35; Hf -0.90 -2.40 -2.42; Hf 0.06 3.32 -1.25"}, "highest_top": {"distance_from_the_lowest_site_Å": 10.2, "film's_bonds_changed_since_then": {"broken": {"Hf–O": 3, "Si–O": 1}, "made": {"Hf–O": 2, "Si–O": 1}}, "neighbours_Å": "O 2.24, O 2.28, O 2.46, O 2.59, O 2.68, O 2.84, O 3.15", "guest's_Bader_charge_e": 2.24, "cell's_moment_μB": 0, "lowest_empty_level": {"over_the_film's_valence_edge_eV": 3.43, "share_on_the_guest": 0.82}, "film's_strain_energy_eV": 3.75, "atoms_within_3.6_Å_of_the_guest_xyz": "O 1.50 -1.61 0.39; O 0.79 -0.51 -2.07; O -1.48 1.96 -0.20; O -0.57 1.27 2.18; O 1.85 0.79 1.77; O 1.73 2.24 -0.22; Si -1.89 1.90 1.38; O -2.26 -0.35 -2.16; O -2.85 0.62 1.28; Si 0.79 0.92 2.99; Hf 2.37 -1.99 -1.48; O -2.73 -2.20 -0.46; Si 2.83 1.88 1.01"}, "hops": [{"top_eV": 1.88, "neighbours_at_the_top_Å": "O 2.24, O 2.45, O 2.56, O 2.69, O 3.03, O 3.07, O 3.10", "next_site_eV": 1.29, "neighbours_there_Å": "O 2.30, O 2.32, O 2.54, O 2.65, O 2.86, O 2.95", "guest_moves_Å": 3.3, "film's_largest_move_Å": 0.7}, {"top_eV": 1.93, "neighbours_at_the_top_Å": "O 2.33, O 2.58, O 2.61, O 2.64, O 2.87, O 3.25, O 3.28", "next_site_eV": 0.94, "neighbours_there_Å": "O 2.40, O 2.43, O 2.45, O 2.51, O 2.54, O 2.57, O 3.14", "guest_moves_Å": 3.0, "film's_largest_move_Å": 0.5, "lesser_sites_passed": 2}, {"top_eV": 1.97, "neighbours_at_the_top_Å": "O 2.41, O 2.42, O 2.44, O 2.52, O 2.54, O 2.57, O 3.12", "next_site_eV": 1.33, "neighbours_there_Å": "O 2.40, O 2.41, O 2.42, O 2.54, O 2.55, O 2.56, O 3.10", "guest_moves_Å": 0.1, "film's_largest_move_Å": 1.1}, {"top_eV": 2.37, "next_site_eV": 0.26, "neighbours_there_Å": "O 2.38, O 2.39, O 2.47, O 2.55, O 2.58, O 2.62, O 2.68", "guest_moves_Å": 5.5, "film's_largest_move_Å": 0.7, "lesser_sites_passed": 3}, {"top_eV": 2.64, "neighbours_at_the_top_Å": "O 2.30, O 2.52, O 2.56, O 2.60, O 2.65, O 2.73, O 2.79", "next_site_eV": 1.44, "neighbours_there_Å": "O 2.29, O 2.33, O 2.56, O 2.63, O 2.63, O 2.66, O 2.66, O 2.92", "guest_moves_Å": 4.2, "film's_largest_move_Å": 0.7, "lesser_sites_passed": 4}, {"neighbours_at_the_top_Å": "O 2.24, O 2.28, O 2.46, O 2.59, O 2.68, O 2.84, O 3.15", "next_site_eV": 2.07, "guest_moves_Å": 3.4, "film's_largest_move_Å": 1.1, "lesser_sites_passed": 1}], "film's_bonds_changed_at_the_end": {"broken": {"Hf–O": 3, "Si–O": 1}, "made": {"Hf–O": 4, "Si–O": 1}}, "lasting_change_in_the_film_eV": 0.25}}}, "doubts": ["Some of these results are doubtful; see the notes after them."], "notes_on_the_results": {"doubts": ["In cell 2 a clearly lower chain goes 9.5 Å, so the barrier depends much on the distance that is asked."]}, "run_times": ["further relaxations at one charge, in r²SCAN at the searches' cutoff, in our DFT code, 3 runs (109 atoms): 72 to 74 s each on one H100.", "a stretch of the search for hops, in r²SCAN at the searches' cutoff, in our DFT code, 7 runs (109 atoms): 348 to 1,045 s each on one H100.", "searches for saddles and their ends with a learned potential, and not DFT, 6 runs (109 atoms): 418 to 557 s each on one shared H100.", "saddles from proposed paths, in r²SCAN at the searches' cutoff, in our DFT code, 3 runs (109 atoms): 57 to 350 s each on one H100.", "single points in r²SCAN, with the search for lower states, in our DFT code, 11 runs (108 to 109 atoms): 117 to 781 s each on 8 vCPUs (AMD EPYC 9755).", "single points in r²SCAN, then r²SCAN+rVV10, then PBEsol, with the search for lower states, in our DFT code, 7 runs (109 atoms): 144 to 278 s each on 8 vCPUs (AMD EPYC 9755).", "single points in HSE06, then DD-PBE0, with the search for lower states, in our DFT code, 7 runs (109 atoms): 17 to 30 s each on one H100.", "relaxations of the film with the guest taken out, in r²SCAN at the searches' cutoff, in our DFT code, 4 runs (108 atoms): 223 to 516 s each on 4 vCPUs (AMD EPYC 9755).", "bands that could complete a lower chain, in r²SCAN at the searches' cutoff, in our DFT code, 2 runs (109 atoms): 45 to 46 s each on one H100."]}